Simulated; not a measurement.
{"step": "CH3C(O)CHC(CH2)O* → CH3CCHC(CH2)O* + O*", "face": "θ-CuAl₂(001)", "about": "Part of a network of reactions for the thermal atomic layer deposition of CuAl2 on itself. The slab was cut from the crystal at rev-vdW-DF2's lattice (a = 6.044, c = 4.870 Å), and is 7.1 Å thick, with its lowest 55% of atoms held and Al outermost. In rev-vdW-DF2 it had the lowest surface energy of 29 endings of 9 low-index faces that aren't polar, each in its smallest cell, at chemical potentials midway between those of the film's equilibria with its two neighbouring solids. In rev-vdW-DF2's tests of this slab with Cl, CO and an adatom, a finer k-mesh than the energies' moved an energy of adsorption by up to 0.07 eV (5.8%), a wider cell (where the site was the same) by 0.02 eV (1.8%), and more held layers by 0.10 eV (8.0%), where the percentages are of those energies' mean size. The film is taken to be this form of the crystal, though it may grow in another, or be amorphous.", "method": "Plane-wave PAW DFT in our DFT code. rev-vdW-DF2 made the structures and vibrations, from starts that learned potentials proposed, and r²SCAN+rVV10, optB88-vdW and RPBE are single points on those structures. optB88-vdW is close kin to rev-vdW-DF2, so their agreement shows little, and RPBE has no dispersion, so it binds large fragments too weakly. A star marks what is adsorbed. Each fragment is alone in its cell on a clean face, where a film that grows is crowded and rough. Energies are electronic, with no zero-point energy unless they say so. The slab is Al64Cu24, with its lowest 48 atoms held, in a cell of 1.46 nm² by 25 Å, with a dipole correction. Its k-mesh is 3×3 for structures and 3×3 for energies, which are extrapolated from a Gaussian smearing of 0.2 eV. Each energy had a search for lower electronic states. rev-vdW-DF2's also tested for a magnet, and the other methods have spin only where it found one. Wavenumbers are with the slab held still, so by the reduced mass the stretch of a bond to one of its atoms is too low, by up to about half where that atom is much the lighter. Reactants and products are each at their lowest found, and apart, from runs that aren't among those timed here. Atoms count as bonded within 1.22 times the sum of their covalent radii plus 0.1 Å, and hollows of different stacking aren't told apart.", "search": "The learned potential PET-MAD began 18 scans and 40 guesses with the bonds half made, and refined the lowest, which it also tried at 24 other places. Another learned potential climbed from 32 copies of the lowest tops. DFT tried 3 of the lowest paths, and a lower one may exist. Moves between sites and conformers are taken to be faster than the step. One calculator jumped between all these structures, which is the likely cause of any warning on its trajectory's energy.", "known_errors": ["Against 15 barriers of small molecules on Ru, Rh, Ir and NiAl, derived from measurements (three are those of functionals that match molecular beams, one of them RPBE), the mean absolute error was 0.41 eV (46% of the mean size) in rev-vdW-DF2, 0.50 (55%) in r²SCAN+rVV10, 0.35 (39%) in optB88-vdW and 0.16 (18%) in RPBE. On average rev-vdW-DF2 put the 7 from the gas 0.56 eV (77%) too low, the 5 splittings on the surface 0.29 eV (31%) too low and the 3 recombinations 0.28 eV (22%) too high. In rev-vdW-DF2, 29 differences between them of over 0.2 eV (0.87 on average) were 58% off, and 86% had the right sign. So rev-vdW-DF2 missed our pass mark (0.2 eV and 25%, with differences under 50% off and 85% right in sign). RPBE met it. Trends between faces are barely tested. No measured case had a halogen, a precursor or a large ligand, or was on Mo or a silicide.", "A random 162 steps were searched again on PET-MAD alone, about three times as hard and from another seed. In rev-vdW-DF2 its top was over 0.1 eV lower (about 14% of a typical barrier) in 24, and that much higher in 11. Only 10 of the lower ones were converged saddles that lead to the products, and those were at most 0.5 eV lower.", "As a test of the program alone, VASP made r²SCAN+rVV10 single points on the same structures for 1099 steps of smaller fragments without spin. Its barriers differed from our DFT code's by a mean 0.004 eV (0.6% of their mean size), and by at most 0.03."], "outcome": "The top is a saddle that was converged on DFT's forces, with a negative curvature along its mode. DFT relaxations from its two sides gave the structures before and after it. Those could stop at 0.05 eV/Å, so either may be a shelf and no true minimum.", "top_above_the_reactants_eV": {"rev-vdW-DF2": 0.25, "r²SCAN+rVV10": 0.27, "optB88-vdW": 0.19, "RPBE": 0.22, "range": "0.08 eV, 34% of their mean size (0.08 eV without RPBE)"}, "reaction_energy_eV": {"rev-vdW-DF2": -1.12, "r²SCAN+rVV10": -1.17, "optB88-vdW": -1.18, "RPBE": -1.14, "range": "0.06 eV, 5% of their mean size (0.06 eV without RPBE)", "signs": "agree"}, "rates": {"about": "By transition-state theory, at kT/h over the highest in free energy of the top and the two sides, with no tunnelling, diffusion or count of equivalent paths. Where two fragments meet, a constant is per site, and is to be multiplied by both coverages. The adsorbate's atoms vibrate harmonically on a rigid slab, with imaginary modes and those under 50 cm⁻¹ raised to that, which understates the entropy of what is loosely bound.", "°C": [200, 300, 400], "forward": {"rev-vdW-DF2_zero_point_change_to_the_top_eV": -0.04, "rev-vdW-DF2_prefactor_over_the_top_at_300_°C_per_s": "1.4e+13", "log10_rate_constant_per_s": {"rev-vdW-DF2": [10.8, 11.3, 11.6], "r²SCAN+rVV10": [10.6, 11.1, 11.5], "optB88-vdW": [11.4, 11.8, 12.0], "RPBE": [11.2, 11.5, 11.8], "range": [0.8, 0.7, 0.5], "range_without_RPBE": [0.8, 0.7, 0.5]}}, "backward": {"rev-vdW-DF2_zero_point_change_to_the_top_eV": 0.02, "rev-vdW-DF2_prefactor_over_the_top_at_300_°C_per_s": "9.5e+12", "log10_rate_constant_per_s": {"rev-vdW-DF2": [-1.8, 0.8, 2.6], "r²SCAN+rVV10": [-2.5, 0.2, 2.1], "optB88-vdW": [-1.8, 0.8, 2.6], "RPBE": [-1.7, 0.9, 2.7], "range": [0.8, 0.7, 0.6], "range_without_RPBE": [0.7, 0.6, 0.5]}}}, "in_rev-vdW-DF2": {"apart": {"CH3C(O)CHC(CH2)O*": "C to 1 Al (×2); O to 1 Al; C to 2 Al; O to 2 Al", "CH3CCHC(CH2)O*": "C to 1 Al (×2); O to 2 Al; C to 2 Al", "O*": "O to 3 Al"}, "along_the_path": {"before": {"eV_against_the_top_on_the_structures_mesh": -0.25, "parting_C8–O13_Å": 1.55, "bonded": "C to 1 Al (×2); O to 1 Al; C to 2 Al; O to 2 Al"}, "top": {"eV_against_the_top_on_the_structures_mesh": 0.0, "parting_C8–O13_Å": 1.98, "bonded": "C to 1 Al (×2); O to 1 Al; O to 2 Al"}, "after": {"eV_against_the_top_on_the_structures_mesh": -0.75, "parting_C8–O13_Å": 3.06, "bonded": "C to 1 Al (×2); O to 1 Al; O to 3 Al"}}, "at_the_top": {"bonds_to_the_slab_Å": {"C1–Al(s)": [2.12], "O5–Al(s)": [1.83], "C8–Al(s)": [2.06], "O13–Al(s)": [1.78, 1.81]}, "own_bonds_Å": {"C1–C4": 1.44, "C4–O5": 1.33, "C4–C6": 1.41, "C6–C8": 1.44, "C8–C9": 1.5}, "bader_charge_e": -3.28, "bader_charges_e": {"C1": -0.52, "C4": 0.62, "O5": -1.37, "C6": -0.2, "C8": -0.43, "C9": 0.04, "O13": -1.51}, "work_function_eV": {"clean": 4.06, "with_it": 3.9}, "largest_move_of_a_slab_atom_Å": 0.5, "wavenumbers_cm-1": "283i 102 122 159 199 218 257 270 332 359 388 407 479 507 590 609 677 710 755 902 914 951 979 1020 1083 1188 1229 1332 1341 1393 1412 1424 1448 2905 2962 2982 2987 2997 3061", "structure_Å": "C1 0.00 0.00 2.36; H2 0.80 0.47 2.94; H3 -0.15 -1.06 2.60; C4 -1.21 0.78 2.27; O5 -2.31 0.21 1.78; C6 -1.24 2.17 2.52; H7 -0.51 2.57 3.24; C8 -2.34 3.00 2.08; C9 -2.92 3.97 3.07; H10 -3.55 4.73 2.59; H11 -3.56 3.39 3.75; H12 -2.14 4.46 3.68; O13 -1.29 4.33 1.07; Al(s) 0.62 0.18 0.33; Al(s) -2.36 -0.72 0.20; Al(s) -3.32 2.35 0.40; Al(s) -0.23 3.09 0.31; Al(s) -2.24 5.30 -0.09"}}, "run_times": ["a search for a fragment's poses with the learned potential PET-MAD (101 atoms): 856 s on 16 vCPUs (AMD EPYC).", "a search for a step's saddles with the learned potential PET-MAD (101 atoms): 1,592 s on 16 vCPUs (AMD EPYC).", "rev-vdW-DF2 search for a saddle and its ends in our DFT code, with the learned potential PET-MAD choosing the steps (101 atoms): 1,088 s on 16 vCPUs (AMD EPYC).", "rev-vdW-DF2 relaxation of a slab in our DFT code (88 atoms): 45 s on 16 vCPUs (AMD EPYC).", "rev-vdW-DF2 single point on a slab in our DFT code, with a search for lower electronic states, 3 runs (88 to 101 atoms): 29 to 243 s each on 16 vCPUs (AMD EPYC).", "r²SCAN+rVV10 single point on a slab in our DFT code, with a search for lower electronic states, 2 runs (88 to 101 atoms): 112 to 142 s each on 16 vCPUs (AMD EPYC).", "optB88-vdW single point on a slab in our DFT code, with a search for lower electronic states, 2 runs (88 to 101 atoms): 32 to 44 s each on 16 vCPUs (AMD EPYC).", "RPBE single point on a slab in our DFT code, with a search for lower electronic states, 2 runs (88 to 101 atoms): 34 to 62 s each on 16 vCPUs (AMD EPYC).", "searches for saddles and their ends with a learned potential, and not DFT (101 atoms): 21 s on one shared H100.", "rev-vdW-DF2 force constants of an adsorbate by finite differences in our DFT code, 3 runs (101 atoms): 655 to 1,092 s each on 16 vCPUs (AMD EPYC)."]}